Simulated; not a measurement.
{"series": "Core levels after adsorption of the hydrides of group 16 on bare TiN(100)", "what_changes": "the element", "about": "These values are gathered from the members' own records, and the series may have further members that aren't given here. A pair of members is compared in the methods that have both. The methods disagree on it if two put it in opposite orders, each by more than any stated margin, and it's otherwise too close to tell if one is within that margin. Signs are counted likewise. A percentage is null where the mean size is within the margin. Agreement between methods doesn't show that they're right.", "quantities": [{"quantity": "shift of the named atom's line from the free molecule's, in eV", "methods_and_checks": ["Plane-wave PAW DFT in VASP 6.6.1, as the difference of total energies with and without a core hole, corrected on a surface for the hole's periodic images. Each functional takes the same structure, which r²SCAN+rVV10 in our DFT code relaxed, mostly from a learned potential's proposal. Each element's binding energies are tied to one measured line, so the functionals' agreement on their size shows little, and it's their changes between members that test them. The runs have a frozen core, and on our test molecules r²SCAN's 2p shifts of Al, Si, P and S were on average 6 to 7% larger than all-electron PySCF's, by up to 0.6 eV, and some metals' were off by as large a share or more. A small shift whose initial- and final-state parts nearly cancel can be off by a larger one. A member with unlike atoms of an element gives the sort that its note names. Unless the quantity names an element, that atom can be of another element from one member to the next, as the one that binds comes first. Outside metals each face has its own zero, its vacuum level, so a change of binding energy between faces includes that of their potentials, and spectra wouldn't show it as it stands. Members can differ in their site and coverage, and their own records have the known errors."], "members": [{"member": "H2O", "note": "1s of O in H2O, bonded to 2 H, and to Ti of the surface; counted from free H2O's O bonded to 2 H; its sort is unchecked against measurements", "r²SCAN": -2.93, "RPBE": -3.19, "PBEsol": -2.91}, {"member": "H2S", "note": "2p3/2 of S in H2S, bonded to 2 H, and to Ti of the surface; counted from free H2S's S bonded to 2 H; its sort is unchecked against measurements", "r²SCAN": -2.82, "RPBE": -3.05, "PBEsol": -2.73}, {"member": "H2Se", "note": "3d5/2 of Se in H2Se, bonded to 2 H, and to Ti of the surface; counted from free H2Se's Se bonded to 2 H; its sort is unchecked against measurements", "r²SCAN": -2.85, "RPBE": -3.04, "PBEsol": -2.74}], "agreement": {"margin": 0.1, "all methods": {"on_each_member's_sign": {"agree": 3, "disagree": 0}, "on_each_pair's_order": {"agree": 1, "disagree": 0, "too_close_to_tell": 2}}, "RPBE against r²SCAN": {"on_each_member's_sign": {"agree": 3, "disagree": 0}, "on_each_pair's_order": {"agree": 1, "disagree": 0, "too_close_to_tell": 2}, "mean_difference": -0.227, "mean_absolute_difference_as_percent_of_the_mean_size": 7.9, "mean_absolute_difference_in_changes_between_members_as_percent_of_their_mean_size": null}, "PBEsol against r²SCAN": {"on_each_member's_sign": {"agree": 3, "disagree": 0}, "on_each_pair's_order": {"agree": 1, "disagree": 0, "too_close_to_tell": 2}, "mean_difference": 0.0733, "mean_absolute_difference_as_percent_of_the_mean_size": 2.6, "mean_absolute_difference_in_changes_between_members_as_percent_of_their_mean_size": null}}}, {"quantity": "shift from the substrate's own line, of a surface atom that the species has changed, in eV", "methods_and_checks": ["Plane-wave PAW DFT in VASP 6.6.1, as the difference of total energies with and without a core hole, corrected on a surface for the hole's periodic images. Each functional takes the same structure, which r²SCAN+rVV10 in our DFT code relaxed, mostly from a learned potential's proposal. Each element's binding energies are tied to one measured line, so the functionals' agreement on their size shows little, and it's their changes between members that test them. The runs have a frozen core, and on our test molecules r²SCAN's 2p shifts of Al, Si, P and S were on average 6 to 7% larger than all-electron PySCF's, by up to 0.6 eV, and some metals' were off by as large a share or more. A small shift whose initial- and final-state parts nearly cancel can be off by a larger one. A member with unlike atoms of an element gives the sort that its note names. Unless the quantity names an element, that atom can be of another element from one member to the next, as the one that binds comes first. Outside metals each face has its own zero, its vacuum level, so a change of binding energy between faces includes that of their potentials, and spectra wouldn't show it as it stands. Members can differ in their site and coverage, and their own records have the known errors."], "members": [{"member": "H2O", "note": "2p3/2 of surface Ti bonded to 5 N, and to O of the species; its sort is unchecked against measurements", "r²SCAN": 0.14, "RPBE": 0.11, "PBEsol": 0.11}, {"member": "H2S", "note": "2p3/2 of surface Ti bonded to 5 N, and to S of the species; its sort is unchecked against measurements", "r²SCAN": 0.06, "RPBE": 0.04, "PBEsol": 0.04}, {"member": "H2Se", "note": "2p3/2 of surface Ti bonded to 5 N, and to Se of the species; its sort is unchecked against measurements", "r²SCAN": 0.06, "RPBE": 0.03, "PBEsol": 0.04}], "agreement": {"margin": 0.1, "all methods": {"on_each_member's_sign": {"agree": 1, "disagree": 0, "too_close_to_tell": 2}, "on_each_pair's_order": {"agree": 0, "disagree": 0, "too_close_to_tell": 3}}, "RPBE against r²SCAN": {"on_each_member's_sign": {"agree": 1, "disagree": 0, "too_close_to_tell": 2}, "on_each_pair's_order": {"agree": 0, "disagree": 0, "too_close_to_tell": 3}, "mean_difference": -0.0267, "mean_absolute_difference_as_percent_of_the_mean_size": null, "mean_absolute_difference_in_changes_between_members_as_percent_of_their_mean_size": null}, "PBEsol against r²SCAN": {"on_each_member's_sign": {"agree": 1, "disagree": 0, "too_close_to_tell": 2}, "on_each_pair's_order": {"agree": 0, "disagree": 0, "too_close_to_tell": 3}, "mean_difference": -0.0233, "mean_absolute_difference_as_percent_of_the_mean_size": null, "mean_absolute_difference_in_changes_between_members_as_percent_of_their_mean_size": null}}}]}